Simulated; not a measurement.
{"formula": "Sr3RhGa3", "space_group": "C2/m", "property": "Bader charges", "method": {"name": "r²SCAN, with Bader's analysis of the density", "program": "our DFT code", "known_error": "In our tests on over 100 crystals, our DFT code's and VASP's mean charges of an element differed by 0.01 e in the median, and by about 0.3 e at most, in perchlorates, where our DFT code's match a calculation with all the electrons."}, "notes": ["Sites are numbered by element in the order of the structure's list, and are given only where an element's atoms differ by 0.05 e or more.", "A Bader charge is not an oxidation state: in a salt it's usually smaller, and in an alloy it also counts how the atoms share the space.", "Our own script averages the atoms' charges, and gives any maximum of the density on a bond between two like atoms of a non-metal or metalloid to those atoms.", "Electrons between the atoms, as in an electride, count as an atom's unless the density has a maximum there."], "structure": {"cell": {"a": 11.548, "b": 4.621, "c": 15.285, "beta": 112.06}, "sites": [["Sr", "4i", 0.0238, 0, 0.3877], ["Sr", "4i", 0.1029, 0, 0.9228], ["Sr", "4i", 0.2547, 0, 0.2319], ["Rh", "4i", 0.2628, 0, 0.5895], ["Ga", "4i", 0.3318, 0, 0.4531], ["Ga", "4i", 0.4002, 0, 0.9206], ["Ga", "4i", 0.4296, 0, 0.7539]], "relaxed_in": "r²SCAN", "starting_structure": "a calculated one from the Alexandria database"}, "values": {"mean_charges_e": {"Sr": 1.28, "Rh": -1.19, "Ga": -0.89}, "charges_of_unlike_sites_e": {"Sr1": 1.32, "Sr2": 1.26, "Sr3": 1.26, "Ga1": -0.25, "Ga2": -1.36, "Ga3": -1.05}, "mean_basin_volumes_Å3": {"Sr": 22.1, "Rh": 27.1, "Ga": 31.9}}, "ground_state": {"method": "r²SCAN", "program": "our DFT code", "energy_above_hull_meV_per_atom": 60, "magnetic_order": "none"}, "run_times": {"this_property": ["Our DFT code, r²SCAN single point with Bader charges (14 atoms, 288 k-points): 21 s on 16 vCPUs (AMD EPYC)."]}}